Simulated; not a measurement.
{"formula": "SrCaSn3", "space_group": "Cmcm", "property": "Bader charges", "method": {"name": "r²SCAN, with Bader's analysis of the density", "program": "our DFT code", "known_error": "In our tests on over 100 crystals, our DFT code's and VASP's mean charges of an element differed by 0.01 e in the median, and by about 0.3 e at most, in perchlorates, where our DFT code's match a calculation with all the electrons."}, "notes": ["Sites are numbered by element in the order of the structure's list, and are given only where an element's atoms differ by 0.05 e or more.", "A Bader charge is not an oxidation state: in a salt it's usually smaller, and in an alloy it also counts how the atoms share the space.", "Our own script averages the atoms' charges, and gives any maximum of the density on a bond between two like atoms of a non-metal or metalloid to those atoms.", "Electrons between the atoms, as in an electride, count as an atom's unless the density has a maximum there.", "The values leave out spin–orbit coupling."], "values": {"mean_charges_e": {"Sr": 1.41, "Ca": 1.37, "Sn": -0.93}, "charges_of_unlike_sites_e": {"Sn1": -0.92, "Sn2": -0.66, "Sn3": -1.2}, "mean_basin_volumes_Å3": {"Sr": 22.5, "Ca": 16.1, "Sn": 41.3}}, "structure": {"cell": {"a": 4.771, "b": 30.542, "c": 4.458}, "sites": [["Sr", "4c", 0, 0.0799, 0.25], ["Ca", "4c", 0, 0.7956, 0.25], ["Sn", "4c", 0, 0.3715, 0.25], ["Sn", "4c", 0, 0.4712, 0.25], ["Sn", "4c", 0, 0.6895, 0.25]], "relaxed_in": "r²SCAN", "starting_structure": "a calculated one from the Alexandria database"}, "ground_state": {"method": "r²SCAN", "program": "our DFT code", "energy_above_hull_meV_per_atom": 70, "magnetic_order": "none"}, "run_times": {"this_property": ["Our DFT code, r²SCAN single point with Bader charges (10 atoms, 288 k-points): 1.7 min on 4 vCPUs (Intel Xeon)."]}}